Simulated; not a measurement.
{"formula": "Ag5Fe2F12", "space_group": "C2/m", "property": "magnetic ground state among collinear orders", "method": {"name": "r²SCAN+U (U = 2.5 eV on Fe)", "program": "dft", "known_error": "On oxides and halides with a U in our tests, it told rightly whether a magnet has a net moment or is an antiferromagnet in 158 of 184, missed measured ordered moments by 0.3 μB on average, and gave an order to 10 of 11 that really have none. Its competing phases and elements may have used any of our builds. Put on one zero, their energies agreed within 0.13 meV per atom in nine of ten, but about one magnetic run in fifty ended in another state."}, "notes": ["The moments are spins alone, and a site's is that within a sphere whose radius is about 0.4 of its atom's shortest bond.", "A label such as Ag1 counts that element's sites, in the structure's order."], "caution": "Some of these results are doubtful; see the notes after them.", "structure": {"cell": {"a": 12.744, "b": 6.133, "c": 7.426, "beta": 108.82}, "sites": [["Ag", "2a", 0, 0, 0], ["Ag", "4i", 0.2891, 0, 0.0987], ["Ag", "4i", 0.3011, 0, 0.6925], ["Fe", "4h", 0, 0.2512, 0.5], ["F", "4i", 0.0042, 0, 0.669], ["F", "4i", 0.4966, 0, 0.3227], ["F", "8j", 0.1317, 0.2344, 0.0583], ["F", "8j", 0.1553, 0.2645, 0.5774]], "relaxed_in": "r²SCAN+U (U = 2.5 eV on Fe)", "starting_structure": "a calculated one from the Alexandria database"}, "values": {"magnetic_order": "antiferromagnetic", "kind_of_order_is_decided_in_this_method": true, "net_moment_μB_per_formula_unit": 0.0, "site_moments_μB": {"Ag1": [0.46, -0.46], "Fe": [4.0, -4.0], "F2": [0.14, -0.14], "F3": [0.08, -0.08], "F4": [0.12, -0.12]}, "list_of_orders": [{"order": "the ground state's order (spins opposed in half of the Fe–Fe pairs at 3.06 Å, half of the Ag1–Fe pairs at 4.03 Å, all at 6.45 Å and all of the Ag1–Ag1 pairs at 7.45 Å)", "energy_meV_per_magnetic_atom": -7.5}, {"order": "spins opposed in half of the Fe–Fe pairs at 3.06 Å, half of the Ag1–Fe pairs at 4.03 Å, half at 6.45 Å and none of the Ag1–Ag1 pairs at 7.45 Å", "energy_meV_per_magnetic_atom": -7.2}, {"order": "spins opposed in half of the Fe–Fe pairs at 3.06 Å, half of the Ag1–Fe pairs at 4.03 Å, none at 6.45 Å and all of the Ag1–Ag1 pairs at 7.45 Å", "energy_meV_per_magnetic_atom": -6.8}, {"order": "spins opposed in all of the Fe–Fe pairs at 3.06 Å, half of the Ag1–Fe pairs at 4.03 Å, half at 6.45 Å and none of the Ag1–Ag1 pairs at 7.45 Å", "energy_meV_per_magnetic_atom": -2.2}, {"order": "parallel spins", "energy_meV_per_magnetic_atom": 0}]}, "ground_state": {"method": "r²SCAN+U", "program": "dft", "energy_above_hull_meV_per_atom": 52}, "notes_on_the_results": {"notes": ["By their coarse meshes of k-points, the list's energies can be several meV off.", "Spins are parallel out to 3.05 Å, and opposed in all of the Fe–Fe pairs at 3.08 Å and in half of the Ag1–Fe pairs at 4.02 Å. The spins form alternating (1 1 −1) layers, 1.2 to 2.3 Å apart.", "This is the lowest state found from 17 collinear starts. The list's distances and energies, per magnetic atom, are from rougher runs with fewer k-points, on the structure relaxed from parallel spins. With the two compared states relaxed and with the full k-points, this state lies 8.2 meV per magnetic atom below parallel spins. The list leaves out further states, from −5.4 up. The atoms that count as magnetic here are 1/5 of the Ag and all of the Fe.", "The crystal has moments on Ag, which has no U, and in our tests on such compounds the gap in r²SCAN+U was typically a third of HSE06's."]}}